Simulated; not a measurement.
{"formula": "K2TlNpBr6", "space_group": "P2_1/c", "property": "magnetic ground state among collinear orders", "method": {"name": "r²SCAN+U (U = 1 eV on Np)", "program": "dft", "known_error": "Our tests don't give its error for the magnetic order of a compound of Np or Pu, and it can choose the wrong order, or give one to a crystal that really has none."}, "notes": ["The moments are spins alone, and a site's is that within a sphere whose radius is about 0.4 of its atom's shortest bond.", "The values with spin–orbit coupling rest on a further run, with no atom moved and the spins started along c. All the others leave it out. A small change in an actinide's spin doesn't show that the coupling matters little.", "The moments on neptunium are the spins alone, without the orbital moment, which opposes the spin and is usually as large or larger. The real moments on neptunium, and their order, may be quite different, or they may vanish.", "This is the lowest state found from six collinear starts.", "With spin–orbit coupling a gap in r²SCAN+U is usually too narrow, so it needn't be nearer the real one than the gap without."], "caution": "Some of these results are doubtful; see the notes after them.", "structure": {"cell": {"a": 7.76, "b": 8.57, "c": 13.436, "beta": 122.71}, "sites": [["K", "4e", 0.2057, 0.0909, 0.744], ["Tl", "2a", 0, 0, 0], ["Np", "2d", 0.5, 0, 0.5], ["Br", "4e", 0.1329, 0.1732, 0.4361], ["Br", "4e", 0.2636, 0.7112, 0.4213], ["Br", "4e", 0.413, 0.0654, 0.2647]], "relaxed_in": "r²SCAN+U (U = 1 eV on Np)", "starting_structure": "a calculated one from the Alexandria database"}, "values": {"magnetic_order": "ferromagnetic", "kind_of_order_is_decided_in_this_method": false, "net_moment_μB_per_formula_unit": 4.0, "magnetisation_T": 0.12, "site_moments_μB": {"Np": 3.77}, "with_spin_orbit": {"sizes_of_spin_moments_μB": {"Np": 3.65}, "net_spin_moment_μB_per_formula_unit": 3.88}, "without_it_on_the_same_k_points": {"sizes_of_spin_moments_μB": {"Np": 3.77}, "net_spin_moment_μB_per_formula_unit": 4.0}}, "ground_state": {"method": "r²SCAN+U", "program": "dft", "energy_above_hull_meV_per_atom": 27}, "notes_on_the_results": {"notes": ["The magnetic order is undecided, since the lowest states are too close to rank with confidence. One of them has opposed spins and no net moment, and the values are for another. The spins lie 7.8 Å or more apart and hardly couple, so they would be paramagnetic at all but the lowest temperatures.", "The electrons with a U may settle in several states, and this is the lowest that a search found in this cell."]}}